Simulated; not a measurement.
{"formula": "TlMgBr3", "space_group": "Pnma", "property": "electric field gradients and quadrupole couplings", "method": {"name": "r²SCAN+rVV10", "program": "dft", "known_error": "In our tests on 74 crystals, 83 quadrupole couplings of various elements lay typically 10% from the measured ones, and within 25% four times in five, though small ones can be far off."}, "notes": ["The gradients are for atoms at rest. Vzz is the tensor's principal value of largest size. A coupling is the size of eQVzz/h, for the isotope's tabulated quadrupole moment Q (Stone, IAEA, INDC(NDS)-0833, 2021). A site's number counts its element's sites in the structure's order.", "Spin–orbit coupling is left out, which can move the gradients at and beside Tl. In our tests it moved some heavy elements' by next to nothing, and Bi's in Bi₂Se₃ by over half.", "We haven't compared a gradient at Tl with measurement, so the known error doesn't cover it.", "The remaining notes are on the crystal's structure and ground state.", "Without spin–orbit coupling, the gap in r²SCAN+rVV10 of a halide of Tl or Pb is typically about 10% too narrow.", "With spin–orbit coupling a gap in r²SCAN+rVV10 is usually too narrow, so it needn't be nearer the real one than the gap without."], "caution": "Some of these results are doubtful; see the notes after them.", "structure": {"cell": {"a": 9.335, "b": 3.959, "c": 15.214}, "sites": [["Tl", "4c", 0.0576, 0.25, 0.1754], ["Mg", "4c", 0.3381, 0.25, 0.9445], ["Br", "4c", 0.2217, 0.25, 0.7901], ["Br", "4c", 0.328, 0.25, 0.5034], ["Br", "4c", 0.4756, 0.25, 0.1018]], "relaxed_in": "r²SCAN+rVV10", "starting_structure": "a calculated one from the Alexandria database"}, "values": {"sites": {"Tl": {"Vzz_1e21_V_per_m2": -4.61, "asymmetry": 0.18}, "Mg": {"Vzz_1e21_V_per_m2": -0.42, "asymmetry": 0.86, "isotope": "25Mg", "quadrupole_coupling_size_MHz": 2.03, "highest_NQR_line_MHz": 0.551}, "Br1": {"Vzz_1e21_V_per_m2": -8.75, "asymmetry": 0.22, "Vzz_axis": "along b", "isotope": "79Br", "quadrupole_coupling_size_MHz": 65.3, "highest_NQR_line_MHz": 32.9}, "Br2": {"Vzz_1e21_V_per_m2": -10.8, "asymmetry": 0.5, "Vzz_axis": "at 80° to its shortest bond (to Mg)", "isotope": "79Br", "quadrupole_coupling_size_MHz": 80.6, "highest_NQR_line_MHz": 41.9}, "Br3": {"Vzz_1e21_V_per_m2": -3.76, "asymmetry": 0.14, "Vzz_axis": "at 80° to its shortest bond (to Mg)", "isotope": "79Br", "quadrupole_coupling_size_MHz": 28.0, "highest_NQR_line_MHz": 14.1}}}, "ground_state": {"method": "r²SCAN+rVV10", "program": "dft", "energy_above_hull_meV_per_atom": 0, "magnetic_order": "none"}, "notes_on_the_results": {"notes": ["By Löwdin's projections, Br1's p orbital along the axis of Vzz holds 1.86 electrons, and the two across it 1.82 each on average; Br2's p orbital along the axis of Vzz holds 1.90 electrons, and the two across it 1.85 each on average; Br3's p orbital along the axis of Vzz holds 1.90 electrons, and the two across it 1.88 each on average. These counts move charge from anions to cations, so they compare only between sites with like neighbours, and to about 0.03 electron. In our tests an imbalance of under 0.2 electron followed the gradient poorly.", "Where the asymmetry is near 1, Vzz's sign and axis say little."]}, "run_times": {"this_property": ["r²SCAN+rVV10 single point with electric field gradients (20 atoms, 72 k-points): 17 s on 16 vCPUs (Intel Xeon).", "r²SCAN+rVV10 single point (20 atoms, 72 k-points): 10 s on 16 vCPUs (AMD EPYC).", "Together these used 7.2 vCPU-minutes."]}}